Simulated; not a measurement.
{"formula": "RbNp(AsO4)2", "space_group": "R-3", "property": "band gap", "method": {"name": "HSE06, without phonons or spin–orbit coupling", "program": "dft", "known_error": "We have no test on such magnets, and in our tests on four magnetic dioxides of actinides HSE06 missed the measured gap by 0.3 eV on average."}, "notes": ["Spin–orbit coupling, which is left out, splits a partly filled f shell, and may change this gap markedly.", "Coordinates of k are in the reciprocal axes of the conventional cell.", "The remaining notes are on the crystal's structure and ground state.", "A partly filled 5f shell has several states in r²SCAN, and a calculation can end in one that is up to 0.1 eV per atom above the lowest, with another gap and another ranking of the magnetic orders.", "The ground state's moments on neptunium are the spins alone, without the orbital moments that spin–orbit coupling brings. The real moments on neptunium, and their order, may be quite different, or they may vanish.", "r²SCAN puts the filled 5f levels of neptunium too high and the empty ones too low, so the real gap may be much wider than r²SCAN's, as it was by 1.5 to 2 eV in our tests of three dioxides.", "r²SCAN can choose the wrong magnetic order, or give one to a crystal that really has none."], "caution": "The crystal's structure or ground state is in some doubt; see the notes after the results.", "structure": {"cell": {"a": 5.184, "c": 27.044}, "sites": [["Rb", "3a", 0, 0, 0], ["Np", "3b", 0, 0, 0.5], ["As", "6c", 0, 0, 0.2393], ["O", "6c", 0, 0, 0.2995], ["O", "18f", 0.0174, 0.3773, 0.8807]], "relaxed_in": "r²SCAN", "starting_structure": "a calculated one from the Alexandria database"}, "values": {"band_gap_eV": 3.27, "gap_type": "direct", "valence_top_at": "zone-boundary point k = (0, 0.5, 1)", "conduction_bottom_at": "zone-boundary point k = (0, 0.5, 1)", "least_direct_gap_eV": 3.27, "band_gap_with_spin_orbit_eV": null}, "ground_state": {"method": "r²SCAN", "program": "dft", "energy_above_hull_meV_per_atom": 11, "band_gap_eV": 1.21, "band_gap_with_spin_orbit_eV": 0.93, "magnetic_order": "ferromagnetic", "kind_of_order_is_decided_in_this_method": false}, "notes_on_the_results": {"notes": ["Both edges belong to the majority spin.", "HSE06 with spin–orbit coupling isn't set up here for magnets. The change that the coupling makes in r²SCAN would leave a gap of 2.99 eV, but what it does to this partly filled shell there needn't hold in HSE06.", "The remaining notes are on the crystal's structure and ground state.", "The magnetic order is undecided, since the lowest states are too close to rank with confidence.", "A run with spin–orbit coupling can settle in several states, so it was started both afresh and from the saved density of a run without the coupling. The start from the density gives the values with the coupling, since it ended 224 meV per Np atom below the fresh start, which had a gap of 0.13 eV. These starts can't rule out a still lower state. Each run that read the density was on the DFT code, and its time includes a repeat of the run that saved it."]}, "run_times": {"this_property": ["HSE06 single point with band energies, 2 runs (12 atoms, 32 k-points, bands at 2 k-points, spin-polarised): 61 s to 1.8 min each on 16 vCPUs (Intel Xeon).", "PBEsol+U single point, 2 runs (12 atoms, 16 k-points, spin-polarised): 8 to 13 s each on 4 vCPUs (Intel Xeon).", "PBEsol+U search for the lowest filling of the orbitals (12 atoms, 16 k-points, spin-polarised, light settings): 63 s on 4 vCPUs (Intel Xeon).", "Together these used 50 vCPU-minutes."]}}